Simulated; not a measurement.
{"formula": "Ba3SiO5", "space_group": "P-43m", "property": "Seebeck coefficient against doping and temperature", "of": {"carriers": "electrons"}, "method": {"name": "Boltzmann equation at a constant relaxation time, on HSE06's bands with spin–orbit coupling, as our own script fitted them to its levels and r²SCAN's", "program": "The DFT code and BoltzTraP2 26.3.1", "known_error": "In our only tests with gaps over 1 eV in r²SCAN, on three oxides and TiCoSb, whose gaps reach 2.2 eV, it fell short of all 14 measured coefficients, typically by a third."}, "notes": ["BoltzTraP2 interpolated the bands from 241 k-points that symmetry leaves distinct, and misses further points near the edges by about 1 meV.", "Each mass is that of one parabolic band with as many electrons and the same conductivity or Seebeck coefficient.", "While one sign of carrier conducts, the coefficient depends on how the relaxation time changes with energy, and not on its length. The second set of values has scattering in proportion to the density of states, which in doped crystals missed measurements by more, nearly always falling short, and sometimes had the wrong sign.", "The highest power factor is sought among the dopings of 10¹⁷ to 10²¹ per cm³ that give the coefficient the carriers' own sign, and leave the Fermi level within 0.5 eV of the gap.", "Doping only moves the Fermi level in the static crystal's bands, which is crude at 10²¹ per cm³. Phonon drag and polarons are left out, and whether the crystal can be so doped or so heated isn't calculated.", "The remaining notes are on the crystal's structure and ground state.", "The gap in r²SCAN is typically 20 to 30% too narrow, by our tests."], "caution": "Some of these results are doubtful; see the notes after them.", "structure": {"cell": {"a": 5.488}, "sites": [["Ba", "3c", 0, 0.5, 0.5], ["Si", "1a", 0, 0, 0], ["O", "1b", 0.5, 0.5, 0.5], ["O", "4e", 0.173, 0.173, 0.173]], "relaxed_in": "r²SCAN", "starting_structure": "a calculated one from the Open Quantum Materials Database"}, "values": {"net_doping_per_cm3": [1e+18, 1e+19, 1e+20, 1e+21], "seebeck_coefficient_microvolt_per_K": {"300 K": [-383, -194, -58, null], "600 K": [-472, -278, -108, null], "900 K": [-526, -329, -148, null]}, "seebeck_coefficient_with_scattering_by_density_of_states_microvolt_per_K": {"300 K": [-332, -151, -32, null], "600 K": [-420, -227, -65, null], "900 K": [-469, -273, -93, null]}, "conductivity_over_relaxation_time_1e18_per_ohm_m_s": {"300 K": [0.065, 0.64, 5.8, null], "600 K": [0.061, 0.61, 5.6, null], "900 K": [0.056, 0.56, 5.1, null]}, "fermi_level_above_the_conduction_band_bottom_eV": {"300 K": [-0.05, 0.02, 0.17, null], "600 K": [-0.15, -0.03, 0.16, null], "900 K": [-0.29, -0.1, 0.13, null]}, "conductivity_mass_in_electron_masses": {"300 K": [0.44, 0.44, 0.48, null], "600 K": [0.46, 0.47, 0.51, null], "900 K": [0.5, 0.51, 0.56, null]}, "seebeck_mass_in_electron_masses": {"300 K": [0.42, 0.42, 0.43, null], "600 K": [0.42, 0.43, 0.42, null], "900 K": [0.43, 0.43, 0.43, null]}, "highest_power_factor_over_relaxation_time_1e10_W_per_m_K2_s": {"300 K": 2.6, "600 K": 6.8, "900 K": 11}, "doping_at_that_power_factor_per_cm3": {"300 K": 2e+19, "600 K": 6e+19, "900 K": 9e+19}, "seebeck_coefficient_at_that_power_factor_microvolt_per_K": {"300 K": -137, "600 K": -145, "900 K": -154}, "gap_of_these_bands_eV": 4.41}, "ground_state": {"method": "r²SCAN", "program": "dft", "energy_above_hull_meV_per_atom": 89, "magnetic_order": "none"}, "notes_on_the_results": {"notes": ["The bands are r²SCAN's, corrected by a fit to HSE06's own levels at 54 k-points. Near the edges the fit misses a point that is left out of it by about 2 meV, on average.", "The bands have a gap of 4.41 eV, against a gap of 3.44 eV in r²SCAN with spin–orbit coupling.", "Within 0.3 eV of their bottom, the conduction bands have minima at Γ (one valley).", "A null Seebeck coefficient at one doping is where the Fermi level would lie over 0.5 eV beyond the gap, which wasn't calculated.", "The remaining notes are on the crystal's structure and ground state.", "The crystal lies 89 meV per atom above another structure of this formula, a measured one (COD 2106454) in space group I4/mcm."]}, "run_times": {"this_property": ["r²SCAN+SOC single point with band energies, 4 runs (9 atoms, 54 k-points): from 10 s (bands at 3 k-points) to 20 s (bands at 19 k-points) on 4 vCPUs, summing to 54 s.", "r²SCAN+SOC single point with band energies, 2 runs (9 atoms, 54 k-points): 15 s (bands at 67 k-points) and 25 s (bands at 168 k-points) on 16 vCPUs (AMD EPYC).", "Gaussian-process model of a hybrid's correction to the bands, 3 runs: 2 to 3 s each on 4 vCPUs (AMD EPYC), summing to 7 s.", "HSE06+SOC single point with band energies, 2 runs (9 atoms, 32 k-points, light settings): 79 s (bands at 20 k-points) and 1.8 min (bands at 28 k-points) on 16 vCPUs (AMD EPYC).", "BoltzTraP2, band interpolation and Boltzmann transport (9 atoms, 20 bands, 241 irreducible k-points): 9 s on 4 vCPUs (AMD EPYC).", "BoltzTraP2, band interpolation and search for valleys (9 atoms, 20 bands, 241 irreducible k-points): 9 s on 4 vCPUs (AMD EPYC).", "Together these used 65 vCPU-minutes."]}}